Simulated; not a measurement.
{"formula": "AgZnAl", "space_group": "P3m1", "property": "orbital make-up of the electronic states", "method": {"name": "r²SCAN, with Löwdin's projections of the states", "program": "our DFT code", "known_error": "In our tests on 61 crystals, our DFT code and VASP agreed within 0.05 eV on a centre and 1 point on a share nine times in ten, but another choice of orbitals often changes a share by 10 to 60% of itself, and typically moves a centre by 0.1 eV, or by 0.3 for an early metal's d and 0.7 for a metal's p."}, "notes": ["Our DFT code projects the states on free atoms' orbitals, made orthogonal by Löwdin's method, and our own script averages over energy, so counts and shares are approximate.", "A shell's centre is the mean energy of the middle 80% of its filled states, over all its element's atoms, and its marks are the means around their 10% and 90% points. Its count includes its share of the bonds, so a formally empty shell has one too.", "In our tests against measurement (in arXiv:1505.05245 and arXiv:2007.11150), r²SCAN put the d states of Zn and Cd 1.6 to 3.2 eV too high.", "Energies are from the Fermi level, and states are counted down to −12 eV, or −17 for Zn 3d and Al 3p. A shell may have gaps between its marks, so its centre is a mean and needn't be a level. Weight in a distant band can pull a mark far out, and the centre too.", "Densities of states are of both spins, and are converged to about 5%, except beside narrow peaks and in dips. Those at the Fermi level are averaged over about 0.1 eV, so beside a steep edge they take in its tail."], "caution": "Some of these results are doubtful; see the notes after them.", "values": {"filled_shells": {"Ag 4d": {"electrons_per_atom": 9.8, "centre_eV": -5.65, "lower_mark_eV": -7.0, "upper_mark_eV": -4.3}, "Zn 3d": {"electrons_per_atom": 10.0, "centre_eV": -7.8, "lower_mark_eV": -8.4, "upper_mark_eV": -7.2}, "Al 3p": {"electrons_per_atom": 2.3, "centre_eV": -4.41, "lower_mark_eV": -8.7, "upper_mark_eV": -0.8}}, "states_at_the_fermi_level_per_eV_per_atom": 0.22, "mean_states_per_eV_per_atom_in_ranges_from_the_fermi_level": {"−1.5 to 0 eV": 0.27, "−0.3 to 0 eV": 0.26, "0 to 0.3 eV": 0.26, "0 to 1.5 eV": 0.3}, "shares_at_the_fermi_level_percent": {"Al 3p": 37, "Ag 4d": 5, "Zn 3d": 1, "the rest": 57}, "states_at_the_fermi_level_per_eV_per_atom_of_its_element": {"Ag 4d": 0.035, "Zn 3d": 0.004, "Al 3p": 0.25}}, "structure": {"cell": {"a": 2.887, "c": 13.115}, "sites": [["Ag", "1a", 0, 0, 0], ["Ag", "1b", "1/3", "2/3", 0.4922], ["Zn", "1a", 0, 0, 0.3231], ["Zn", "1c", "2/3", "1/3", 0.1669], ["Al", "1b", "1/3", "2/3", 0.8314], ["Al", "1c", "2/3", "1/3", 0.6618]], "relaxed_in": "r²SCAN", "starting_structure": "a calculated one from the Alexandria database"}, "ground_state": {"method": "r²SCAN", "program": "our DFT code", "energy_above_hull_meV_per_atom": 36, "magnetic_order": "none"}, "notes_on_the_results": {"notes": ["Within 1.5 eV of the Fermi level the density of states, per eV and atom and averaged over about 0.1 eV, is highest (0.37) at +0.90 eV. Within 1.5 eV of the Fermi level it is lowest (0.22) at the Fermi level.", "The rest of the states lies in shells that aren't named, such as most elements' outer s, or in no orbital, as between the atoms. At the Fermi level it is so large that the named shells are a poor description. Most metals' empty p shells aren't projected on, so their neighbours' counts and shares take in part of that weight.", "The remaining notes are on the crystal's structure and ground state.", "The crystal's relaxation began in space group Cm with 6 atoms in the primitive cell, and ended within 0.03 Å of the higher symmetry of space group P3m1."]}, "run_times": {"this_property": ["Our DFT code, r²SCAN single point with density of states (6 atoms, 588 k-points, 3,380-point k-mesh for the density of states): 22 s on 16 vCPUs (AMD EPYC)."]}}